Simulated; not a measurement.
{"step": "Ta(NH)Br* + H* → Ta(NH)* + HBr*", "face": "ε-TaN(10-11)", "about": "Part of a network of reactions for the thermal atomic layer deposition of TaN on itself. The slab was cut from the crystal at rev-vdW-DF2's lattice (a = 5.210, c = 2.913 Å), and is 9.2 Å thick, with its lowest 58% of atoms held and N outermost. In rev-vdW-DF2 it had the lowest surface energy of 12 endings with the film's own formula, of 4 low-index faces that aren't polar, each in its smallest cell. In rev-vdW-DF2's tests of this slab with Cl, CO and an adatom, a finer k-mesh than the energies' moved an energy of adsorption by up to 0.02 eV (0.7%), a wider cell (where the site was the same) by 0.006 eV (0.3%), and more held layers by 0.03 eV (1.1%), where the percentages are of those energies' mean size. Vibrations are taken on a rigid slab, so by the reduced mass the stretch of a bond to one of its N, other than H's, can be a quarter or more too low. The film is taken to be this form of the crystal, though it may grow in another, or be amorphous.", "method": "Plane-wave PAW DFT in our DFT code. rev-vdW-DF2 made the structures and vibrations, from starts that learned potentials proposed, and r²SCAN+rVV10, optB88-vdW and RPBE are single points on those structures. optB88-vdW is close kin to rev-vdW-DF2, so their agreement shows little, and RPBE has no dispersion, so it binds large fragments too weakly. A star marks what is adsorbed. Each fragment is alone in its cell on a clean face, where a film that grows is crowded and rough. Energies are electronic, with no zero-point energy unless they say so. The slab is Ta48N48, with its lowest 56 atoms held, in a cell of 1.12 nm² by 25 Å, with a dipole correction. Its k-mesh is 2×2 shifted for structures and 3×3 shifted for energies, which are extrapolated from a Gaussian smearing of 0.2 eV. Each energy had a search for lower electronic states. rev-vdW-DF2's also tested for a magnet, and the other methods have spin only where it found one. Wavenumbers are with the slab held still, so by the reduced mass the stretch of a bond to one of its atoms is too low, by up to about half where that atom is much the lighter. Reactants and products are each at their lowest found, and apart, from runs that aren't among those timed here. Atoms count as bonded within 1.22 times the sum of their covalent radii plus 0.1 Å, and hollows of different stacking aren't told apart.", "search": "The learned potential PET-MAD began 36 scans and 80 guesses with the bonds half made, and refined the lowest. DFT tried 1 of the lowest paths, and a lower one may exist. Moves between sites and conformers are taken to be faster than the step. One calculator jumped between all these structures, which is the likely cause of any warning on its trajectory's energy.", "known_errors": ["Against 15 barriers of small molecules on Ru, Rh, Ir and NiAl, derived from measurements (three are those of functionals that match molecular beams, one of them RPBE), the mean absolute error was 0.41 eV (46% of the mean size) in rev-vdW-DF2, 0.50 (55%) in r²SCAN+rVV10, 0.35 (39%) in optB88-vdW and 0.16 (18%) in RPBE. On average rev-vdW-DF2 put the 7 from the gas 0.56 eV (77%) too low, the 5 splittings on the surface 0.29 eV (31%) too low and the 3 recombinations 0.28 eV (22%) too high. In rev-vdW-DF2, 29 differences between them of over 0.2 eV (0.87 on average) were 58% off, and 86% had the right sign. So rev-vdW-DF2 missed our pass mark (0.2 eV and 25%, with differences under 50% off and 85% right in sign). RPBE met it. Trends between faces are barely tested. No measured case had a halogen, a precursor or a large ligand, or was on Mo or a silicide.", "In all 26 whole reactions that were checked against tabulated enthalpies (of metal halides, carbonyls and RuO₄), all four methods put the way from the gaseous precursor to the film too far uphill, by a mean 1.6 to 1.9 eV a molecule (47% to 57% of the mean size). Their spread doesn't show this error, and how it's shared among the steps is unknown.", "A random 162 steps were searched again on PET-MAD alone, about three times as hard and from another seed. In rev-vdW-DF2 its top was over 0.1 eV lower (about 14% of a typical barrier) in 24, and that much higher in 11. Only 10 of the lower ones were converged saddles that lead to the products, and those were at most 0.5 eV lower.", "As a test of the program alone, VASP made r²SCAN+rVV10 single points on the same structures for 1099 steps of smaller fragments without spin. Its barriers differed from our DFT code's by a mean 0.004 eV (0.6% of their mean size), and by at most 0.03."], "outcome": "On the lowest proposed path DFT couldn't converge this step's saddle, so the barrier is only an estimate, which may be too high or too low. The top is no stationary point: DFT relaxed it with its reacting coordinates held where PET-MAD's path was highest, and with springs on any other bond within the adsorbate that was about to part. ", "reaction_energy_eV": {"rev-vdW-DF2": 2.9, "r²SCAN+rVV10": 3.17, "optB88-vdW": 2.92, "RPBE": 3.15, "range": "0.27 eV, 9% of their mean size (0.27 eV without RPBE)", "signs": "agree"}, "in_rev-vdW-DF2": {"apart": {"Ta(NH)Br*": "Ta to 1 N and 4 Ta; N to 2 Ta", "H*": "H to 2 Ta", "Ta(NH)*": "Ta to 1 N and 4 Ta; N to 2 Ta", "HBr*": "Br to 1 Ta"}, "at_the_top": {"bonds_to_the_slab_Å": {"Ta1–N(s)": [2.03], "Ta1–Ta(s)": [2.65, 2.88, 3.25, 3.26], "Br2–Ta(s)": [2.85, 2.98], "N3–Ta(s)": [2.15, 2.33], "H5–Ta(s)": [2.1, 2.23]}, "own_bonds_Å": {"Ta1–N3": 2.02, "N3–H4": 1.03, "Br2–H5": 1.54}, "bader_charge_e": -0.87, "bader_charges_e": {"Ta1": 0.83, "Br2": -0.39, "N3": -1.48, "H4": 0.38, "H5": -0.21}, "work_function_eV": {"clean": 4.28, "with_it": 3.75}, "d_band_centre_of_the_bonded_atoms_when_clean_eV": 0.94, "largest_move_of_a_slab_atom_Å": 0.23, "wavenumbers_cm-1": "114i 43i 93 95 122 176 257 458 508 524 663 671 730 1409 3326"}}, "notes": ["In rev-vdW-DF2, r²SCAN+rVV10, optB88-vdW, RPBE the top lies below the reactants or the products, so the barrier is only the rise to the higher of those."], "run_times": ["a search for a fragment's poses with the learned potential PET-MAD (100 atoms): 408 s on 16 vCPUs (AMD EPYC).", "a search for a step's saddles with the learned potential PET-MAD (101 atoms): 1,580 s on 16 vCPUs (AMD EPYC).", "rev-vdW-DF2 search for a saddle and its ends in our DFT code, with the learned potential PET-MAD choosing the steps (101 atoms): 2,509 s on 16 vCPUs (Intel Xeon).", "rev-vdW-DF2 relaxation of a slab in our DFT code (96 atoms): 72 s on 16 vCPUs (AMD EPYC).", "rev-vdW-DF2 single point on a slab in our DFT code, with a search for lower electronic states, 3 runs (96 to 101 atoms): 51 to 1,028 s each on 16 vCPUs (AMD EPYC, Intel Xeon).", "r²SCAN+rVV10 single point on a slab in our DFT code, with a search for lower electronic states, 2 runs (96 to 101 atoms): 482 to 514 s each on 16 vCPUs (Intel Xeon).", "optB88-vdW single point on a slab in our DFT code, with a search for lower electronic states, 2 runs (96 to 101 atoms): 78 to 95 s each on 16 vCPUs (AMD EPYC).", "RPBE single point on a slab in our DFT code, with a search for lower electronic states, 2 runs (96 to 101 atoms): 153 to 230 s each on 16 vCPUs (Intel Xeon).", "rev-vdW-DF2 force constants of an adsorbate by finite differences in our DFT code (101 atoms): 1,093 s on 16 vCPUs (AMD EPYC)."]}